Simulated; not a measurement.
{"formula": "RbMnSb", "space_group": "P4/nmm", "property": "effective masses", "method": {"name": "r²SCAN+rVV10 without spin–orbit coupling or phonons, as the bare bands' conductivity masses, averaged over each edge's carriers at 300 K", "program": "The DFT code and BoltzTraP2 26.3.1", "known_error": "We have no test on magnets, whose masses depend strongly on the functional."}, "notes": ["A carrier's mass is the harmonic mean over directions.", "The distance to the next band is the least at one k-point, among the states within 0.1 eV of the edge.", "Spin–orbit coupling on its heavy atoms can change the masses markedly.", "Spin–orbit coupling splits a degenerate valence top, and can make the holes' density-of-states mass lighter.", "The moments are held in their order, which a real crystal may have lost at 300 K. Another order, even of nearly the same energy, can halve or double a heavy mass.", "Values are capped at 50 mₑ. A heavier mass is only rough, and the interpolation's noise can make it far too light.", "The remaining notes are on the crystal's structure and ground state.", "Without a U, the gap in r²SCAN+rVV10 of a compound with moments on an open d shell can be several times too narrow.", "With spin–orbit coupling a gap in r²SCAN+rVV10 is usually too narrow, so it needn't be nearer the real one than the gap without.", "r²SCAN+rVV10 can choose the wrong magnetic order, or give one to a crystal that really has none."], "values": {"electron_mass_mₑ": 1.0, "electron_density_of_states_mass_mₑ": 3.0, "effective_density_of_conduction_states_at_300_K_per_cm3": 1.3e+20, "distance_to_the_next_conduction_band_of_its_spin_eV": 0.0, "hole_mass_mₑ": 0.84, "hole_masses_by_direction_mₑ": {"in the ab plane": 0.56, "along c": "over 50"}, "hole_density_of_states_mass_mₑ": 2.5, "effective_density_of_valence_states_at_300_K_per_cm3": 1e+20, "distance_to_the_next_valence_band_of_its_spin_eV": 0.0}, "structure": {"origin_choice": 2, "cell": {"a": 4.694, "c": 8.447}, "sites": [["Rb", "2c", 0.25, 0.25, 0.3524], ["Mn", "2a", 0.75, 0.25, 0], ["Sb", "2c", 0.25, 0.25, 0.8187]], "relaxed_in": "r²SCAN+rVV10", "starting_structure": "a measured one from the Crystallography Open Database"}, "ground_state": {"method": "r²SCAN+rVV10", "program": "dft", "energy_above_hull_meV_per_atom": 0, "magnetic_order": "antiferromagnetic"}, "notes_on_the_results": {"notes": ["Holes: 0.56 mₑ in the ab plane and 81 along c, with a harmonic mean of 0.84. Their density-of-states mass, with all bands and valleys, is 2.55 mₑ. Two bands of one spin meet at the edge.", "The magnetic cell is twice as large as the crystal's primitive cell. That folds the bands, so the next band can be the same one, brought from another wavevector."]}, "run_times": {"this_property": ["r²SCAN+rVV10 single point with band energies, 7 runs (12 atoms, 128 k-points, spin-polarised): from 9 s (bands at 1 k-point) to 46 s (bands at 166 k-points) on 16 vCPUs, summing to 3.4 min.", "BoltzTraP2, band interpolation and Boltzmann transport (12 atoms, 18 bands, 489 irreducible k-points): 34 s on 4 vCPUs (AMD EPYC).", "Together these used 57 vCPU-minutes."]}}